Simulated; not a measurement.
{"formula": "HfTiN2", "space_group": "P4/mmm", "property": "electric field gradients and quadrupole couplings", "method": {"name": "r²SCAN", "program": "dft", "known_error": "In our tests on 74 crystals, 83 quadrupole couplings of various elements lay typically 10% from the measured ones, and within 25% four times in five, though small ones can be far off."}, "notes": ["The gradients are for atoms at rest. Vzz is the tensor's principal value of largest size. A coupling is the size of eQVzz/h, for the isotope's tabulated quadrupole moment Q (Stone, IAEA, INDC(NDS)-0833, 2021). A site's number counts its element's sites in the structure's order.", "Spin–orbit coupling is left out, which can move the gradients at and beside Hf. In our tests it moved some heavy elements' by next to nothing, and Bi's in Bi₂Se₃ by over half."], "caution": "Some of these results are doubtful; see the notes after them.", "structure": {"cell": {"a": 3.116, "c": 4.395}, "sites": [["Hf", "1a", 0, 0, 0], ["Ti", "1d", 0.5, 0.5, 0.5], ["N", "1b", 0, 0, 0.5], ["N", "1c", 0.5, 0.5, 0]], "relaxed_in": "r²SCAN", "starting_structure": "an ordered model of a disordered alloy, made by putting other elements into a structure from the Materials Project or the Crystallography Open Database and relaxing it with the learned potential PET-OMat"}, "values": {"sites": {"Hf": {"Vzz_1e21_V_per_m2": -2.02, "asymmetry": 0.0, "isotope": "177Hf", "quadrupole_coupling_size_MHz": 165, "highest_NQR_line_MHz": 35.3}, "Ti": {"Vzz_1e21_V_per_m2": -0.49, "asymmetry": 0.0, "isotope": "49Ti", "quadrupole_coupling_size_MHz": 2.9, "highest_NQR_line_MHz": 0.621}, "N1": {"Vzz_1e21_V_per_m2": -1.47, "asymmetry": 0.0, "Vzz_axis": "along c (towards a neighbouring Hf)", "isotope": "14N", "quadrupole_coupling_size_MHz": 0.726, "highest_NQR_line_MHz": 0.545}, "N2": {"Vzz_1e21_V_per_m2": 1.23, "asymmetry": 0.0, "Vzz_axis": "along c (towards a neighbouring Ti)", "isotope": "14N", "quadrupole_coupling_size_MHz": 0.607, "highest_NQR_line_MHz": 0.455}}}, "ground_state": {"method": "r²SCAN", "program": "dft", "energy_above_hull_meV_per_atom": 46, "magnetic_order": "none"}, "notes_on_the_results": {"notes": ["By Löwdin's projections, N1's p orbital along the axis of Vzz holds 1.46 electrons, and the two across it 1.42 each on average; N2's p orbital along the axis of Vzz holds 1.41 electrons, and the two across it 1.44 each on average. These counts move charge from anions to cations, so they compare only between sites with like neighbours, and to about 0.03 electron. In our tests an imbalance of under 0.2 electron followed the gradient poorly.", "At Hf and Ti, a coarser mesh of k-points may change the gradient by up to a quarter, or by 0.04 × 10²¹ V/m² where it is small.", "The remaining notes are on the crystal's structure and ground state.", "Another structure of this formula, one from Alexandria in space group I4_1/amd, lies 6 meV per atom below the crystal."]}, "run_times": {"this_property": ["r²SCAN single point with electric field gradients (4 atoms, 22,500 k-points): 14 s on 16 vCPUs (AMD EPYC).", "r²SCAN single point with electric field gradients (4 atoms, 8,788 k-points): 18 s on 4 vCPUs (AMD EPYC).", "r²SCAN single point (4 atoms, 5,324 k-points): 17 s on 4 vCPUs (AMD EPYC).", "Together these used 6.1 vCPU-minutes."]}}